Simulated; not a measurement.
{"formula": "LaRh3Sb", "space_group": "Cmcm", "property": "Bader charges", "method": {"name": "r²SCAN, with Bader's analysis of the density", "program": "our DFT code", "known_error": "In our tests on over 100 crystals, our DFT code's and VASP's mean charges of an element differed by 0.01 e in the median, and by about 0.3 e at most, in perchlorates, where our DFT code's match a calculation with all the electrons."}, "notes": ["Sites are numbered by element in the order of the structure's list, and are given only where an element's atoms differ by 0.05 e or more.", "A Bader charge is not an oxidation state: in a salt it's usually smaller, and in an alloy it also counts how the atoms share the space.", "Our own script averages the atoms' charges, and gives any maximum of the density on a bond between two like atoms of a non-metal or metalloid to those atoms.", "Electrons between the atoms, as in an electride, count as an atom's unless the density has a maximum there.", "The values leave out spin–orbit coupling."], "structure": {"cell": {"a": 6.051, "b": 12.401, "c": 5.121}, "sites": [["La", "4c", 0, 0.4038, 0.25], ["Rh", "4a", 0, 0, 0], ["Rh", "8g", 0.2186, 0.1627, 0.25], ["Sb", "4c", 0, 0.8146, 0.25]], "relaxed_in": "r²SCAN", "starting_structure": "a calculated one from the Alexandria database"}, "values": {"mean_charges_e": {"La": 1.5, "Rh": -0.59, "Sb": 0.26}, "charges_of_unlike_sites_e": {"Rh1": -0.48, "Rh2": -0.64}, "mean_basin_volumes_Å3": {"La": 21.2, "Rh": 18.8, "Sb": 18.4}}, "ground_state": {"method": "r²SCAN", "program": "our DFT code", "energy_above_hull_meV_per_atom": 73, "magnetic_order": "none"}, "run_times": {"this_property": ["Our DFT code, r²SCAN single point with Bader charges (10 atoms, 448 k-points): 56 s on 4 vCPUs (Intel Xeon)."]}}